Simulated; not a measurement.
{"title": "SiH₂Cl₂(g) → SiH₂Cl* + Cl*, at two neighbouring atoms of a step's edge (bare Si and bare Si) on otherwise H-covered Si(001)-2×1 with unrebonded SB steps", "sort": "dissociative adsorption", "process": "epitaxy on Si from the vapour, or its doping, pretreatment or contamination", "equation": "SiH₂Cl₂(g) → SiH₂Cl* + Cl*", "surface": "H-covered Si(001)-2×1 with unrebonded SB steps: a strip of the top layer, three dimers long, that repeats every eight surface spacings. The steps cross its dimer rows, and each atom of their edges keeps a dangling bond. Each dangling bond bears H, except at the reacting site. The site is two neighbouring atoms of a step's edge (Si and Si), which are bare. What it costs to uncover a site isn't counted. In the equation, * marks a group on the surface.", "molecules": ["dichlorosilane"], "series": [{"series": "dissociative adsorption, as the face changes (reaction: SiH₂Cl₂(g) → SiH₂Cl* + Cl*; crystal: Si; cover of the other sites: H)", "what_changes": "the face", "here": "(001)-2×1 with unrebonded SB steps, at two neighbouring atoms of a step's edge (bare Si and bare Si)"}, {"series": "dissociative adsorption, as the reaction changes (crystal: Si; face: (001)-2×1 with unrebonded SB steps; cover of the other sites: H; at two neighbouring atoms of a step's edge (bare Si and bare Si))", "what_changes": "the reaction", "here": "SiH₂Cl₂(g) → SiH₂Cl* + Cl*"}], "method": {"slab": "The slab has 7 atomic layers, and was built at the bulk's r²SCAN+rVV10 lattice constants. Its lowest two layers are held, as is the underside's ending of H. The top's reconstruction and cover were chosen, and weren't tested against others. For this record DFT relaxed all but the 128 held atoms of the slab's 302 (Si₂₀₄H₉₈), in a periodic cell of 15.37 by 30.75 Å at 90° (4.73 nm²) that is 25 Å high.", "dft": "Plane-wave PAW DFT in our DFT code, with a cutoff of 510 eV (around which the plane waves fade out), the single k-point (0.25, 0.25), Gaussian smearing of 0.02 eV and a dipole correction. Each gas is one molecule in a box, at the same cutoff. Structures were converged on r²SCAN+rVV10's own forces, to 0.03 eV/Å unless a doubt says otherwise, by our optimiser, in which a learned potential only chooses the next point. Each energy is then a single point with a search for lower electronic states, magnetic ones included. The values in HSE06-D3(BJ), rev-vdW-DF2 and RPBE are such single points on r²SCAN+rVV10's structures, and not those methods' own minima or saddles. RPBE has no dispersion term, so can put a state that dispersion binds, as it does a large adsorbed molecule, far too high.", "search": "Paths were searched with the potential PET-MAD (PET-MAD-S 1.6, learned from r²SCAN without spin), with D3(BJ) added. From 2 choices of reacting atoms it relaxed 100 poses with the bonds half made, tried to climb from 10 of them to saddles, and drove the bonds from 10 other starts, and found 10 paths, repeats included. DFT puts this surface lowest with parallel spins on its two bare atoms, but the potential knows no spin and searched on the closed shell's structure, so a radical's route could have been missed. One of the lowest paths was then tried in DFT. Each saddle has a negative curvature in DFT, and was followed down on both sides. A lower path, or another reaction altogether, may exist. Any barrier between the gas and the path's start wasn't searched for in DFT.", "zero_point_terms": "They are harmonic, from the vibrations of 14 atoms at and around the reacting bonds, with all the others held. Each is for r²SCAN+rVV10's own states, and needn't suit a method whose value is between others.", "warnings": "The optimiser's points go through the program's interface for dynamics, which can warn of a trajectory's energy whenever the search jumps to an unrelated structure. A real change of electronic state at a given structure shows against its single point, and is then listed as a doubt."}, "known_errors": ["This sort of step missed our check against measurements. Against 3 measured activation energies of hydrides' and HCl's sticking on Si(001) and Ge(001), with zero-point terms added and the lowest of our mechanisms for each, r²SCAN+rVV10 was off by 0.33 eV on average (98% of their mean size), and too low in each. On the same structures the error was 0.26 eV (77%) in HSE06-D3(BJ), 0.21 eV (62%) in rev-vdW-DF2, 0.19 eV (57%) in RPBE. An apparent activation energy of sticking is only a rough measure of the saddle's energy from the gas.", "In 94 random steps of this kind, a second search with two to four times the tries found a path more than 0.1 eV lower, or one with no barrier, in 6, where barriers averaged 1.0 eV. Six slower ones hadn't ended, and neither search can find a mechanism that wasn't among its routes.", "On our structures, mostly of non-metals, VASP's single points repeated 133 of r²SCAN+rVV10's barriers to 0.008 eV on average (1% of their mean size), and 159 reaction energies to 0.012 eV (1%). A finer k-mesh moved such values by under 0.01 eV on average (under 1%), and by 0.17 eV at most.", "Energies are electronic ones, extrapolated to no smearing, with no zero-point, thermal or entropy terms and no spin–orbit coupling. They hold for this slab and coverage, and the slab's size wasn't varied for this case."], "doubts": ["Some of these results are doubtful; see the notes after them."], "reacting_bonds": {"site_and_mechanism": "SiH₂Cl goes to a surface Si atom and Cl to the other", "bonds_to_form": ["Si303–Si27", "Cl304–Si28"], "bonds_to_break": ["Si303–Cl304"]}, "outcome": "One saddle was found on the path.", "values": [{"quantity": "barrier", "definition": "The energy of the saddle less that of the adsorbed complex. The path itself starts 0.21 eV above the latter, and no barrier between those two was calculated.", "eV": {"r²SCAN+rVV10": 0.29, "HSE06-D3(BJ)": 0.18, "rev-vdW-DF2": 0.08, "RPBE": 0.35}, "agreement": "The slab's 3 methods with dispersion span 0.21 eV, or 72% of r²SCAN+rVV10's value.", "zero_point_term_to_add_eV": {"r²SCAN+rVV10": -0.02}}, {"quantity": "saddle's energy from the gas", "definition": "The energy of the saddle less that of the reactants apart. It's negative where the saddle lies below the gas's level.", "eV": {"r²SCAN+rVV10": -0.06, "HSE06-D3(BJ)": -0.35, "rev-vdW-DF2": -0.27, "RPBE": 0.61}, "agreement": "The slab's 3 methods with dispersion agree on the sign, and span 0.29 eV. RPBE, without dispersion, has the opposite sign to r²SCAN+rVV10.", "zero_point_term_to_add_eV": {"r²SCAN+rVV10": -0.01}}, {"quantity": "reverse barrier", "definition": "The energy of the saddle less that of the path's end.", "eV": {"r²SCAN+rVV10": 2.23, "HSE06-D3(BJ)": 2.2, "rev-vdW-DF2": 2.05, "RPBE": 1.99}, "agreement": "The slab's 3 methods with dispersion span 0.18 eV, or 8% of r²SCAN+rVV10's value.", "zero_point_term_to_add_eV": {"r²SCAN+rVV10": -0.03}}, {"quantity": "largest rise", "definition": "Each method's own largest rise from one state to a later one, between the reactants and the products, among the states that it calculated. In r²SCAN+rVV10 it's from the adsorbed complex to the saddle.", "eV": {"r²SCAN+rVV10": 0.29, "HSE06-D3(BJ)": 0.18, "rev-vdW-DF2": 0.08, "RPBE": 0.61}, "agreement": "The slab's 3 methods with dispersion span 0.21 eV, or 72% of r²SCAN+rVV10's value.", "zero_point_term_to_add_eV": {"r²SCAN+rVV10": -0.02}}, {"quantity": "adsorption energy", "definition": "The energy of the adsorbed complex less that of the reactants apart. It's negative where the gas binds, before it reacts. Only places near the reacting sites were searched.", "eV": {"r²SCAN+rVV10": -0.35, "HSE06-D3(BJ)": -0.53, "rev-vdW-DF2": -0.35, "RPBE": 0.26}, "agreement": "The slab's 3 methods with dispersion agree on the sign, and span 0.18 eV, or 51% of r²SCAN+rVV10's value. RPBE, without dispersion, has the opposite sign to r²SCAN+rVV10.", "zero_point_term_to_add_eV": {"r²SCAN+rVV10": 0.02}}, {"quantity": "reaction energy", "definition": "The energy of the path's end less that of the reactants apart. It's negative where the step releases energy. The product is the minimum in which this path ends, and may not be the lowest.", "eV": {"r²SCAN+rVV10": -2.29, "HSE06-D3(BJ)": -2.54, "rev-vdW-DF2": -2.33, "RPBE": -1.38}, "agreement": "The slab's 3 methods with dispersion agree on the sign, and span 0.25 eV, or 11% of r²SCAN+rVV10's value. RPBE, without dispersion, has the same sign as r²SCAN+rVV10.", "zero_point_term_to_add_eV": {"r²SCAN+rVV10": 0.03}}], "rate_constants": {"about": "log₁₀ of rates in s⁻¹ over one saddle at one site, by harmonic transition-state theory. Each takes its method's energies, and r²SCAN+rVV10's quantum vibrations of the atoms that the zero-point terms cover, with those under 50 cm⁻¹ raised to that. The spread is that of the methods with dispersion. It isn't the whole error, since tunnelling, other paths, anharmonic motion and the other atoms' entropy are left out. None is given where a barrier is too low for the theory, or from a molecule that the method binds by under 3kT. They haven't been checked against measurements, and aren't rates of growth or etching.", "tables": [{"of": "From the gas over the saddle. It's for a free site and an ideal gas at 1 Torr, and holds while adsorbed molecules mostly desorb again. None is given where they would mostly fill the site.", "rates": [{"celsius": 400, "log10_per_second": {"r²SCAN+rVV10": 1.1, "HSE06-D3(BJ)": 3.2, "rev-vdW-DF2": 2.6, "RPBE": -4.0}, "spread_in_decades": 2.1}, {"celsius": 600, "log10_per_second": {"r²SCAN+rVV10": 1.2, "HSE06-D3(BJ)": 2.8, "rev-vdW-DF2": 2.4, "RPBE": -2.7}, "spread_in_decades": 1.6}, {"celsius": 800, "log10_per_second": {"r²SCAN+rVV10": 1.3, "HSE06-D3(BJ)": 2.6, "rev-vdW-DF2": 2.2, "RPBE": -1.9}, "spread_in_decades": 1.3}, {"celsius": 1000, "log10_per_second": {"r²SCAN+rVV10": 1.4, "HSE06-D3(BJ)": 2.5, "rev-vdW-DF2": 2.2, "RPBE": -1.3}, "spread_in_decades": 1.1}]}, {"of": "From the adsorbed complex over the saddle. The molecule can desorb instead, so this doesn't rank gases by how readily they react.", "rates": [{"celsius": 400, "log10_per_second": {"r²SCAN+rVV10": 9.7, "HSE06-D3(BJ)": 10.6, "rev-vdW-DF2": 11.3, "RPBE": null}, "spread_in_decades": 1.6}, {"celsius": 600, "log10_per_second": {"r²SCAN+rVV10": 10.2, "HSE06-D3(BJ)": 10.9, "rev-vdW-DF2": 11.4, "RPBE": null}, "spread_in_decades": 1.2}, {"celsius": 800, "log10_per_second": {"r²SCAN+rVV10": 10.5, "HSE06-D3(BJ)": 11.0, "rev-vdW-DF2": 11.5, "RPBE": null}, "spread_in_decades": 1.0}, {"celsius": 1000, "log10_per_second": {"r²SCAN+rVV10": 10.7, "HSE06-D3(BJ)": 11.2, "rev-vdW-DF2": 11.6, "RPBE": null}, "spread_in_decades": 0.9}]}, {"of": "Backwards from the path's end over the saddle.", "rates": [{"celsius": 400, "log10_per_second": {"r²SCAN+rVV10": -3.9, "HSE06-D3(BJ)": -3.7, "rev-vdW-DF2": -2.6, "RPBE": -2.2}, "spread_in_decades": 1.3}, {"celsius": 600, "log10_per_second": {"r²SCAN+rVV10": -0.1, "HSE06-D3(BJ)": 0.1, "rev-vdW-DF2": 0.9, "RPBE": 1.3}, "spread_in_decades": 1.0}, {"celsius": 800, "log10_per_second": {"r²SCAN+rVV10": 2.3, "HSE06-D3(BJ)": 2.4, "rev-vdW-DF2": 3.1, "RPBE": 3.4}, "spread_in_decades": 0.8}, {"celsius": 1000, "log10_per_second": {"r²SCAN+rVV10": 3.9, "HSE06-D3(BJ)": 4.1, "rev-vdW-DF2": 4.6, "RPBE": 4.9}, "spread_in_decades": 0.7}]}]}, "states": {"about": "All of these are r²SCAN+rVV10's, unless a key names another method. An atom's number is its place in the cell, and a bonded neighbour is any atom within about 1.3 times the sum of the covalent radii, which at a saddle can be a mere contact. Energies count from the surface before the step, with any arriving gas far away. An imaginary wavenumber is from DFT's curvature along a direction that the optimiser's model gave, so its size is a lower limit. Stiff vibrations are the harmonic ones above 1300 cm⁻¹, of the atoms around the reacting bonds alone. Bader's charges are left out where their basins were doubtful, and on a slab with covalent bonds between like atoms, where their signs can mislead. Löwdin's are on another scale, and are too positive by the electrons that their orbitals miss, as their mean shows. Atoms' moments are Hirshfeld's. A slab's gap and edges are those of the whole thin slab at its k-points, surface states and underside included, so they aren't the material's own. Those points omit Γ, so they can overstate even the slab's gap, and serve only to compare states. Where a molecule has no bound empty level, its LUMO is a state of its box. The dipole is the whole cell's, and is positive where its positive end is on top.", "in_order": [{"state": "the surface before the step", "is": "a minimum", "stiff_vibrations_per_cm": [2158, 2165], "bonded_neighbours_Å": {"Si27": "Si59 2.32, Si3 2.34, Si58 2.35", "Si28": "Si59 2.32, Si4 2.34, Si60 2.35"}, "loewdin_charges_e": {"Si27": 0.01, "Si28": 0.01, "mean of all atoms": 0.04}, "moments_muB": {"cell": -2.0, "Si27": -0.59, "Si28": -0.59}, "gap_eV": {"r²SCAN+rVV10": 1.11, "HSE06-D3(BJ)": 1.45}, "band_edges_from_the_vacuum_eV": {"r²SCAN+rVV10": {"highest_filled": -5.06, "lowest_empty": -3.95}, "HSE06-D3(BJ)": {"highest_filled": -5.25, "lowest_empty": -3.8}}, "dipole_e_Å": 0.43}, {"state": "the arriving gas", "is": "a molecule of SiH₂Cl₂", "lengths_Å": {"Si303–Cl304": 2.04}, "stiff_vibrations_per_cm": [2268, 2280], "bonded_neighbours_Å": {"Si303": "H306 1.47, H307 1.47, Cl304 2.04, Cl305 2.04", "Cl304": "Si303 2.04"}, "loewdin_charges_e": {"Si303": 0.97, "Cl304": -0.24, "mean of all atoms": 0.07}, "homo_lumo_gap_eV": {"r²SCAN+rVV10": 7.38, "HSE06-D3(BJ)": 8.03}}, {"state": "the adsorbed complex", "is": "a minimum off the path, the lowest that was found with the gas whole, which may lie at another site", "energy_eV": -0.35, "lengths_Å": {"Si303–Cl304": 2.04, "Si303–Si28": 3.55, "Si303–H293": 2.97}, "stiff_vibrations_per_cm": [2159, 2166, 2252, 2273], "bonded_neighbours_Å": {"Si28": "Si59 2.32, Si4 2.34, Si60 2.35", "H293": "Si25 1.50", "Si303": "H306 1.47, H307 1.47, Cl305 2.04, Cl304 2.04", "Cl304": "Si303 2.04"}, "loewdin_charges_e": {"Si28": 0.0, "H293": -0.07, "Si303": 0.92, "Cl304": -0.23, "mean of all atoms": 0.04}, "moments_muB": {"cell": -2.0, "Si27": -0.59, "Si28": -0.54}, "gap_eV": {"r²SCAN+rVV10": 1.09, "HSE06-D3(BJ)": 1.43}, "dipole_e_Å": 0.24}, {"state": "the path's start", "is": "a minimum", "energy_eV": -0.14, "lengths_Å": {"Si303–Si27": 3.66, "Cl304–Si28": 2.41, "Si303–Cl304": 2.14}}, {"state": "the saddle", "is": "a saddle", "energy_eV": -0.06, "lengths_Å": {"Si303–Si27": 3.01, "Cl304–Si28": 2.31, "Si303–Cl304": 2.22}, "angles_deg": {"Cl304–Si303–Si27": 89, "Si303–Cl304–Si28": 116}, "imaginary_wavenumber_per_cm": 69, "stiff_vibrations_per_cm": [2127, 2159, 2249, 2326], "bonded_neighbours_Å": {"Si27": "Si59 2.34, Si3 2.36, Si58 2.42", "Si28": "Cl304 2.31, Si59 2.32, Si4 2.34, Si60 2.37", "Si303": "H307 1.46, H306 1.47, Cl305 2.10, Cl304 2.22", "Cl304": "Si303 2.22, Si28 2.31"}, "loewdin_charges_e": {"Si27": -0.23, "Si28": 0.27, "Si303": 0.83, "Cl304": -0.06, "mean of all atoms": 0.04}, "gap_eV": {"r²SCAN+rVV10": 1.58, "HSE06-D3(BJ)": 2.01}, "dipole_e_Å": 0.31}, {"state": "the path's end", "is": "a minimum", "energy_eV": -2.29, "lengths_Å": {"Si303–Si27": 2.34, "Cl304–Si28": 2.09, "Si303–Cl304": 4.64}, "stiff_vibrations_per_cm": [2158, 2169, 2187, 2223], "bonded_neighbours_Å": {"Si27": "Si303 2.34, Si59 2.35, Si3 2.36, Si58 2.37", "Si28": "Cl304 2.09, Si59 2.35, Si4 2.35, Si60 2.36", "Si303": "H307 1.48, H306 1.49, Cl305 2.06, Si27 2.34", "Cl304": "Si28 2.09"}, "loewdin_charges_e": {"Si27": -0.03, "Si28": 0.36, "Si303": 0.62, "Cl304": -0.24, "mean of all atoms": 0.04}, "gap_eV": {"r²SCAN+rVV10": 1.97, "HSE06-D3(BJ)": 2.43}, "dipole_e_Å": 0.23}]}, "structures": {"about": "Positions in Å of the reacting groups and the atoms that hold them, with the vacuum along +z. The slab is periodic in its plane, so two bonded atoms may be printed a cell apart. The minima and saddles are r²SCAN+rVV10's.", "the path's start": "Si3 8.35 15.32 14.93; Si4 10.75 15.48 14.96; Si27 7.77 13.21 14.00; Si28 11.43 13.75 13.55; Si58 5.87 13.47 12.57; Si59 9.46 13.37 12.38; Si60 13.50 13.49 12.45; Si303 10.04 11.70 16.45; Cl304 11.76 12.03 15.21; Cl305 10.83 10.91 18.15; H306 9.50 13.04 16.73; H307 9.22 10.71 15.76", "the saddle": "Si3 8.37 15.39 14.93; Si4 10.77 15.51 14.97; Si27 7.86 13.29 13.98; Si28 11.39 13.73 13.60; Si58 5.88 13.45 12.59; Si59 9.49 13.43 12.31; Si60 13.48 13.45 12.50; Si303 9.27 11.97 16.28; Cl304 11.16 12.01 15.12; Cl305 10.21 11.16 17.97; H306 8.94 13.31 16.77; H307 8.41 10.85 15.89", "the path's end": "Si3 8.41 15.47 14.98; Si4 10.81 15.47 14.99; Si27 7.73 13.54 13.81; Si28 11.48 13.57 13.77; Si58 5.76 13.51 12.49; Si59 9.60 13.33 12.39; Si60 13.46 13.50 12.48; Si303 7.00 12.20 15.58; Cl304 11.62 12.00 15.13; Cl305 8.45 11.60 16.91; H306 6.09 13.12 16.32; H307 6.21 11.02 15.17"}, "notes_on_the_results": {"doubts": ["The total spin changes between the reactants apart and the path's start. The crossing between the spin states wasn't calculated, and may lie higher or slow the step."]}, "run_times": ["relaxations with the learned potential PET-MAD and D3(BJ) (302 atoms): 51 s on 8 vCPUs (AMD EPYC).", "r²SCAN+rVV10 relaxation in our DFT code, with the learned potential PET-MAD choosing the steps, 2 runs (302 atoms): 612 to 679 s each on 16 vCPUs (AMD EPYC).", "a run of our DFT code that needed more memory, 5 runs (302 atoms): 257 to 816 s each on 16 vCPUs (AMD EPYC, Intel Xeon).", "r²SCAN+rVV10 single point in our DFT code, with a search for lower electronic states, 8 runs (302 to 307 atoms): 289 to 667 s each on 32 vCPUs (AMD EPYC).", "r²SCAN+rVV10 single point in our DFT code, with a search for lower electronic states (302 atoms): 1,069 s on 16 vCPUs (AMD EPYC).", "search for the step's paths with the learned potential PET-MAD and D3(BJ) (307 atoms): 4,498 s on 16 vCPUs (AMD EPYC).", "r²SCAN+rVV10 relaxation in our DFT code, with the learned potential PET-MAD choosing the steps, 4 runs (302 to 307 atoms): 468 to 663 s each on 32 vCPUs (AMD EPYC, Intel Xeon).", "r²SCAN+rVV10 relaxation of a molecule in our DFT code, with the learned potential PET-MAD choosing the steps (5 atoms): 17 s on 8 vCPUs (AMD EPYC).", "r²SCAN+rVV10 single point of a molecule in our DFT code, with a search for lower electronic states (5 atoms): 21 s on 8 vCPUs (AMD EPYC).", "r²SCAN+rVV10 search for saddles and their ends in our DFT code, with the learned potential PET-MAD choosing the steps (307 atoms): 4,400 s on 32 vCPUs (AMD EPYC).", "rev-vdW-DF2 single point of a molecule in our DFT code, with a search for lower electronic states (5 atoms): 11 s on 8 vCPUs (AMD EPYC).", "RPBE single point of a molecule in our DFT code, with a search for lower electronic states (5 atoms): 7 s on 8 vCPUs (AMD EPYC).", "HSE06-D3(BJ) single point of a molecule in our DFT code, with a search for lower electronic states (5 atoms): 16 s on 8 vCPUs (AMD EPYC).", "rev-vdW-DF2 single point in our DFT code, with a search for lower electronic states (302 atoms): 524 s on 32 vCPUs (AMD EPYC).", "RPBE single point in our DFT code, with a search for lower electronic states (302 atoms): 738 s on 16 vCPUs (AMD EPYC).", "HSE06-D3(BJ) single point in our DFT code, with a search for lower electronic states (302 atoms): 44 s on one H200.", "rev-vdW-DF2 single points on 3 structures in our DFT code, with a search for lower electronic states (307 atoms): 936 s on 32 vCPUs (AMD EPYC).", "RPBE single points on 3 structures in our DFT code, with a search for lower electronic states (307 atoms): 736 s on 32 vCPUs (AMD EPYC).", "HSE06-D3(BJ) single points on 3 structures in our DFT code, with a search for lower electronic states (307 atoms): 137 s on one H200.", "r²SCAN+rVV10 force constants by finite differences in our DFT code, 2 runs (302 to 307 atoms): 2,759 to 3,710 s each on 32 vCPUs (AMD EPYC).", "r²SCAN+rVV10 force constants by finite differences in our DFT code, 2 runs (307 atoms): 4,484 to 4,809 s each on 16 vCPUs (AMD EPYC).", "r²SCAN+rVV10 force constants by finite differences in our DFT code (5 atoms): 58 s on 8 vCPUs (AMD EPYC)."]}